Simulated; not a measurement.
{"formula": "Cs3Sb2Cl9", "space_group": "P-3m1", "property": "effective masses", "method": {"name": "r²SCAN+rVV10 without spin–orbit coupling or phonons, as the bare bands' conductivity masses, averaged over each edge's carriers at 300 K", "program": "The DFT code and BoltzTraP2 26.3.1", "known_error": "In our tests against HSE06 with spin–orbit coupling, r²SCAN's mean masses were 8% off for the electrons of 12 semiconductors and 13% off for the holes of nine, which were mostly too light."}, "notes": ["A carrier's mass is the harmonic mean over directions.", "The distance to the next band is the least at one k-point, among the states within 0.1 eV of the edge.", "Spin–orbit coupling on its heavy atoms can change the masses markedly.", "Coordinates of k are in the reciprocal axes of the conventional cell.", "The remaining notes are on the crystal's structure and ground state.", "The gap of a halide in r²SCAN+rVV10 is typically 25 to 35% too narrow, by our tests.", "With spin–orbit coupling a gap in r²SCAN+rVV10 is usually too narrow, so it needn't be nearer the real one than the gap without."], "values": {"electron_mass_mₑ": 0.83, "electron_masses_by_direction_mₑ": {"in the ab plane": 0.98, "along c": 0.63}, "electron_density_of_states_mass_mₑ": 2.6, "effective_density_of_conduction_states_at_300_K_per_cm3": 1e+20, "conduction_bottom_at": "near k = (0, 0.17, 0.42)", "distance_to_the_next_conduction_band_eV": 0.0, "hole_mass_mₑ": 0.91, "hole_masses_by_direction_mₑ": {"in the ab plane": 1.4, "along c": 0.52}, "hole_density_of_states_mass_mₑ": 1.1, "effective_density_of_valence_states_at_300_K_per_cm3": 2.7e+19, "valence_top_at": "Γ", "distance_to_the_next_valence_band_eV": 1.95}, "structure": {"cell": {"a": 7.497, "c": 9.232}, "sites": [["Cs", "1a", 0, 0, 0], ["Cs", "2d", "1/3", "2/3", 0.3311], ["Sb", "2d", "1/3", "2/3", 0.8094], ["Cl", "3e", 0.5, 0, 0], ["Cl", "6i", 0.1714, 0.8286, 0.6611]], "relaxed_in": "r²SCAN+rVV10", "starting_structure": "a measured one from the Crystallography Open Database"}, "ground_state": {"method": "r²SCAN+rVV10", "program": "dft", "energy_above_hull_meV_per_atom": 0, "magnetic_order": "none"}, "notes_on_the_results": {"notes": ["The remaining notes are on the crystal's structure and ground state.", "The crystal's relaxation began in space group P321 with 14 atoms in the primitive cell, and ended within 0.03 Å of the higher symmetry of space group P-3m1."]}, "run_times": {"this_property": ["r²SCAN+rVV10 single point with band energies, 6 runs (14 atoms, 18 k-points): from 9 s (bands at 24 k-points) to 45 s (bands at 320 k-points) on 16 vCPUs (AMD EPYC), summing to 2.8 min.", "r²SCAN+rVV10 single point with band energies (14 atoms, 18 k-points, bands at 1 k-point): 13 s on 4 vCPUs (AMD EPYC).", "BoltzTraP2, band interpolation and Boltzmann transport (14 atoms, 4 bands, 473 irreducible k-points): 13 s on 4 vCPUs (AMD EPYC).", "Together these used 46 vCPU-minutes."]}}